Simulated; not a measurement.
{"formula": "Sc3MgN", "space_group": "Pm", "property": "relaxed structure and formation energy", "method": {"name": "r²SCAN", "program": "dft", "known_error": "On compounds other than oxides and halides in our tests, it missed measured formation enthalpies by 0.06 eV per atom and volumes by 1.6% on average. Its competing phases and elements may have used any of our builds. Put on one zero, their energies agreed within 0.13 meV per atom in nine of ten, but about one magnetic run in fifty ended in another state."}, "notes": ["The hull is built from a list of measured and predicted phases of these elements, in the same method. Most of those were relaxed by a learned potential and then loosely by DFT, which in a few left the potential's cell as it was.", "In our tests the cohesive energies of 22 transition metals missed by 0.4 eV per atom on average, and a compound carries its elements' errors in proportion.", "The states at the Fermi level are averaged over about 0.1 eV.", "A label such as Sc1 counts that element's sites, in the structure's order.", "The formation energy is relative to hcp Sc (ferromagnetic in r²SCAN, unlike the real metal; the moments lower that metal by about 40 meV per Sc atom), hcp Mg and N₂ molecules.", "r²SCAN can give a metal moments that are too large, or that the real one lacks, and can choose the wrong order."], "caution": "Some of these results are doubtful; see the notes after them.", "structure": {"cell": {"a": 5.594, "b": 3.228, "c": 10.594, "beta": 90.34}, "sites": [["Sc", "1a", 0, 0, 0], ["Sc", "1a", 0.0041, 0, 0.4924], ["Sc", "1a", 0.3319, 0, 0.2626], ["Sc", "1b", 0.1585, 0.5, 0.7572], ["Sc", "1b", 0.5014, 0.5, 0.4935], ["Sc", "1b", 0.8356, 0.5, 0.2642], ["Mg", "1a", 0.6672, 0, 0.7528], ["Mg", "1b", 0.4983, 0.5, 0.0038], ["N", "1a", 0.667, 0, 0.3819], ["N", "1b", 0.1694, 0.5, 0.3804]], "relaxed_in": "r²SCAN", "before_relaxation": {"source": "a calculated one from the Alexandria database", "space_group": "P1", "cell": {"a": 3.216, "b": 5.619, "c": 10.666, "alpha": 91.55, "beta": 92.97, "gamma": 90.54}, "sites": [["Sc", "1a", 0, 0, 0], ["Sc", "1a", 0.0284, 0.6743, 0.2651], ["Sc", "1a", 0.4182, 0.4652, 0.5088], ["Sc", "1a", 0.4584, 0.8185, 0.7692], ["Sc", "1a", 0.4978, 0.5028, 0.0002], ["Sc", "1a", 0.9592, 0.3262, 0.771], ["Mg", "1a", 0.548, 0.1874, 0.2548], ["Mg", "1a", 0.9085, 0.9666, 0.5141], ["N", "1a", 0.4804, 0.1589, 0.8879], ["N", "1a", 0.9793, 0.6653, 0.8864]]}}, "values": {"formation_energy_eV_per_atom": -0.827, "energy_above_hull_meV_per_atom": 74, "cohesive_energy_eV_per_atom": 4.54, "band_gap_eV": 0.0, "states_at_fermi_level_per_eV_per_atom": 0.64, "unenhanced_sommerfeld_coefficient_mJ_per_K2_per_mol_of_atoms": 1.5, "density_g_per_cm3": 3.01, "volume_Å3_per_atom": 19.13, "magnetic_order": "antiferromagnetic", "kind_of_order_is_decided_in_this_method": false, "net_moment_μB_per_formula_unit": 0.0, "dimensions_of_bonding": 3, "is_polar": true, "nearest_neighbours_Å": {"Sc–N": 2.2, "Sc–Sc": 3.05, "Sc–Mg": 3.19}, "neighbours": {"Sc1 and Sc4": "7 Sc at 3.17 to 3.40 Å and 5 Mg at 3.19 to 3.27 Å", "Sc2": "3 N at 2.21 Å, 11 Sc at 3.05 to 3.35 Å and 1 Mg at 3.35 Å", "Sc3": "3 N (2 at 2.24 and 1 at 2.25 Å), 10 Sc at 3.06 to 3.34 Å and 2 Mg at 3.32 Å", "Sc5": "3 N (1 at 2.20 and 2 at 2.21 Å), 10 Sc at 3.07 to 3.40 Å and 2 Mg at 3.31 Å", "Sc6": "3 N (1 at 2.23 and 2 at 2.25 Å), 11 Sc at 3.05 to 3.36 Å and 1 Mg at 3.33 Å", "Mg1 and Mg2": "8 Sc at 3.19 to 3.35 Å and 4 Mg at 3.23 to 3.26 Å", "N1 and N2": "6 Sc at 2.20 to 2.25 Å [NSc₆ octahedron, angles 86 to 94°]"}, "lowest_mixture_of_other_formulas": [{"formula": "Sc4Mg3", "space_group": "I4/mmm", "share_of_atoms": 0.467, "formation_energy_eV_per_atom": -0.036, "structure_is_from": "Alexandria"}, {"formula": "Sc6N5", "space_group": "C2/m", "share_of_atoms": 0.44, "formation_energy_eV_per_atom": -2.002, "structure_is_from": "Alexandria"}, {"formula": "Sc", "share_of_atoms": 0.093}], "energy_above_that_mixture_meV_per_atom": 70}, "notes_on_the_results": {"notes": ["DFT reaches this structure both by itself and after a learned potential has taken the relaxation's first steps. No distortion of lower symmetry was looked for, except any that an order of spins or orbitals brings, so the crystal may be unstable against one.", "The crystal's relaxation began in space group P1 with 10 atoms in the primitive cell, and ended within 0.03 Å of the higher symmetry of space group Pm.", "Through their 3 N, Sc2, Sc3, Sc5 and Sc6 each share edges with 3 Sc, and corners with 9 Sc (Sc–N–Sc 92 to 179°). That count leaves out Mg.", "The crystal lies 74 meV per atom above another structure of this formula, one from Alexandria in space group Pm-3m. That structure has a formation energy of −0.901 eV per atom and 18.4 Å³ per atom, and is listed with 5 atoms in its primitive cell. On its own mesh of k-points, that structure's gap is zero in r²SCAN.", "The magnetic order is undecided, since the lowest states are too close to rank with confidence."]}, "run_times": {"relaxation_and_ground_state": ["The learned potential PET-MAD, first guess at the structure, which DFT may not use (10 atoms): 14 s on 4 vCPUs (AMD EPYC).", "r²SCAN single point, 2 runs (10 atoms, 48 k-points, spin-polarised): 26 to 41 s each on 4 vCPUs (AMD EPYC).", "r²SCAN single point, 16 runs: from 12 s (10 atoms, 180 k-points, light settings) to 3.9 min (40 atoms, 56 k-points, spin-polarised, light settings) on 16 vCPUs, summing to 16 min.", "r²SCAN relaxation, 9 runs: from 18 s (10 atoms, 192 k-points, 6 steps) to 2.5 min (10 atoms, 480 k-points, spin-polarised, 4 steps) on 16 vCPUs, summing to 11 min.", "r²SCAN single point, 2 runs (20 atoms, spin-polarised, light settings): 2.5 min (90 k-points) and 9.6 min (96 k-points) on 16 vCPUs.", "r²SCAN single point with band energies (20 atoms, 240 k-points, bands at 176 k-points, spin-polarised): 1.8 min on 16 vCPUs (AMD EPYC).", "Together these used 11 vCPU-hours."]}}